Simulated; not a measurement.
{"formula": "ScMg2Hf", "space_group": "P4mm", "property": "plasma frequency and Fermi velocity", "method": {"name": "r²SCAN", "program": "The DFT code and BoltzTraP2 26.3.1", "known_error": "In our tests on 28 metals, its plasma frequencies missed the measured ones by 13% in the median and were mostly too high, most of all in the magnets Fe and FeSn, at 1.7 and 2.6 times the measured."}, "notes": ["BoltzTraP2 interpolated the bands from 528 irreducible k-points. The sums over the Fermi surface are at 300 K, without spin–orbit coupling. The plasma frequency is Drude's, unscreened. All electrons are taken to have one mean free path λ, which isn't calculated. Correlations that make electrons heavier are left out."], "values": {"plasma_frequency_eV": 3.39, "rms_fermi_velocity_1e5_m_per_s": 5.29, "resistivity_times_mean_free_path_1e-16_ohm_m2": 24.3, "lowest_plasma_frequency_eV": 1.87, "highest_plasma_frequency_eV": 3.94, "resistivity_times_mean_free_path_along_best_axis_1e-16_ohm_m2": 18.1, "resistivity_times_mean_free_path_along_worst_axis_1e-16_ohm_m2": 74.9}, "structure": {"cell": {"a": 3.212, "c": 8.804}, "sites": [["Sc", "1a", 0, 0, 0], ["Mg", "1a", 0, 0, 0.4919], ["Mg", "1b", 0.5, 0.5, 0.7348], ["Hf", "1b", 0.5, 0.5, 0.2384]], "relaxed_in": "r²SCAN", "starting_structure": "a calculated one from the Alexandria database"}, "ground_state": {"method": "r²SCAN", "program": "dft", "energy_above_hull_meV_per_atom": 0, "magnetic_order": "none"}, "notes_on_the_results": {"notes": ["The plasma frequency is 3.94 eV in the ab plane and 1.87 along c, with a root mean square of 3.39. On their own k-mesh, these sums have 0.36 states per eV and atom at the Fermi level.", "The resistivity times λ is 18.1 × 10⁻¹⁶ Ω m² in the ab plane and 74.9 along c, with a harmonic mean of 24.3."]}, "run_times": {"this_property": ["r²SCAN single point with band energies, 5 runs (4 atoms, 486 k-points): from 15 s (bands at 93 k-points) to 26 s (bands at 528 k-points) on 4 vCPUs (AMD EPYC), summing to 1.8 min.", "BoltzTraP2, band interpolation and Boltzmann transport, 3 runs (4 atoms, 4 bands): from 4 s (93 irreducible k-points) to 5 s (216 irreducible k-points) on 4 vCPUs (AMD EPYC), summing to 13 s.", "Together these used 7.9 vCPU-minutes."]}}